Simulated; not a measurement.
{"formula": "SrMn3O(PO4)3", "space_group": "P2_1/m", "property": "effective masses", "method": {"name": "r²SCAN+U without spin–orbit coupling or phonons, as the bare bands' conductivity masses, averaged over each edge's carriers at 300 K", "program": "The DFT code and BoltzTraP2 26.3.1"}, "notes": ["A carrier's mass is the harmonic mean over directions.", "The distance to the next band is the least at one k-point, among the states within 0.1 eV of the edge.", "The moments are held in their order, which a real crystal may have lost at 300 K. Another order, even of nearly the same energy, can halve or double a heavy mass.", "Values are capped at 50 mₑ. A heavier mass is only rough, and the interpolation's noise can make it far too light.", "These masses can depend strongly on the U, and with the same U two codes differed by a quarter in one of our tests. Real carriers in such a crystal may hop as small polarons, which are left out.", "The remaining notes are on the crystal's structure and ground state.", "In our tests on oxides, the gap in r²SCAN with a U missed measured ones by 0.5 eV on average, and was about as often too wide as too narrow.", "r²SCAN+U can choose the wrong magnetic order, or give one to a crystal that really has none."], "caution": "Some of these results are doubtful; see the notes after them.", "values": {"electron_mass_mₑ": 1.7, "electron_masses_by_direction_mₑ": {"along b": 0.57, "along a": 26, "normal to the ab plane": "over 50"}, "electron_density_of_states_mass_mₑ": 2.9, "effective_density_of_conduction_states_at_300_K_per_cm3": 1.2e+20, "distance_to_the_next_conduction_band_of_its_spin_eV": 0.12, "hole_mass_mₑ": 5.5, "hole_masses_by_direction_mₑ": {"along b": 2.4, "along a": 7.6, "normal to the ab plane": "over 50"}, "hole_density_of_states_mass_mₑ": 3.7, "effective_density_of_valence_states_at_300_K_per_cm3": 1.8e+20, "distance_to_the_next_valence_band_of_its_spin_eV": 0.11}, "structure": {"cell": {"a": 7.44, "b": 6.25, "c": 10.416, "beta": 97.62}, "sites": [["Sr", "2e", 0.3401, 0.25, 0.8025], ["Mn", "2a", 0, 0, 0], ["Mn", "2e", 0.3182, 0.25, 0.2171], ["Mn", "2e", 0.7718, 0.25, 0.4293], ["P", "2e", 0.223, 0.25, 0.485], ["P", "2e", 0.6772, 0.25, 0.1068], ["P", "2e", 0.7745, 0.25, 0.7499], ["O", "2e", 0.0453, 0.25, 0.396], ["O", "2e", 0.1074, 0.25, 0.0884], ["O", "2e", 0.3826, 0.25, 0.404], ["O", "2e", 0.4841, 0.25, 0.0409], ["O", "2e", 0.6551, 0.25, 0.253], ["O", "2e", 0.8188, 0.25, 0.6118], ["O", "2e", 0.9507, 0.25, 0.844], ["O", "4f", 0.218, 0.5491, 0.9233], ["O", "4f", 0.2465, 0.058, 0.5815], ["O", "4f", 0.345, 0.5571, 0.2212]], "relaxed_in": "r²SCAN+U (U = 1.7 eV on Mn)", "starting_structure": "a guess, made by putting other elements into a known structure and scaling its cell"}, "ground_state": {"method": "r²SCAN+U", "program": "dft", "energy_above_hull_meV_per_atom": 5, "magnetic_order": "antiferromagnetic"}, "notes_on_the_results": {"notes": ["Electrons: 0.57 mₑ along b, 25.5 along a and 350 normal to the ab plane, with a harmonic mean of 1.66. Their density-of-states mass, with all bands and valleys, is 2.91 mₑ. At the edge's own wavevector, the next band of its spin lies 0.18 eV higher. Among the states within 0.1 eV of the edge, that vertical distance falls to about 0.12 eV.", "Holes: 2.43 mₑ along b, 7.60 along a and over 100000 normal to the ab plane, with a harmonic mean of 5.53. Their density-of-states mass, with all bands and valleys, is 3.67 mₑ. At the edge's own wavevector, the next band of its spin lies 0.19 eV lower. Among the states within 0.1 eV of the edge, that vertical distance falls to about 0.11 eV.", "The gap of these bands, 0.94 eV, is well under HSE06's, 2.42, but HSE06 can overstate the gaps of such compounds, so either may be the nearer.", "The magnetic cell is twice as large as the crystal's primitive cell. That folds the bands, so the next band can be the same one, brought from another wavevector."], "on_the_method": {"known_error": "We have no test on magnets or on bands as narrow as its holes', whose masses depend strongly on the functional and the U, and whose real carriers often hop as small polarons."}}, "run_times": {"this_property": ["r²SCAN+U single point with band energies, 9 runs (80 atoms, 40 k-points, spin-polarised): from 49 s (bands at 1 k-point) to 6.6 min (bands at 160 k-points) on 16 vCPUs (AMD EPYC), summing to 40 min.", "BoltzTraP2, band interpolation and Boltzmann transport (80 atoms, 20 bands, 372 irreducible k-points): 4 s on 4 vCPUs (AMD EPYC).", "Together these used 11 vCPU-hours."]}}